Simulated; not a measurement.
{"formula": "BaNiRhSb2", "space_group": "I-4m2", "property": "optical response and colour of a metal", "method": {"name": "r²SCAN", "program": "dft", "known_error": "In our tests on 21 metals, its reflectance near 633 nm missed the measured one by 4 percentage points in the median, but by 19 to 28 in copper, TiN and AuAl₂, and in an earlier test by 38 in VN."}, "notes": ["The spectrum is that of independent particles, without local fields or spin–orbit coupling. The free electrons' damping isn't calculated, but taken as 0.1 eV. The transitions between bands are smeared by 0.1 eV, and their lifetimes, which would smooth peaks and dips, are left out.", "A reflectance is a flat surface's at normal incidence, and the colour is that of its mirror reflection in daylight. They and ε are means over polarisations. The film is free-standing and has that mean ε, and the sunlight is AM1.5G. The sphere is far smaller than the wavelength, and a value for a range is a mean over photon energy. The dip is the lowest clear local minimum from 390 to 750 nm, and its place is only rough.", "The lowest plasmon is taken as the first energy at which ε₁ rises through zero with an ε₂ under 2, or under 5 if that zero is sharp. The strongest peak of energy loss can lie far higher. Over 8 eV ε₁ often grazes zero, so the plasmon can be many eV wide, and another zero could have counted. Its energy hasn't been tested against measurement."], "values": {"unscreened_plasma_energy_of_free_electrons_eV": 4.08, "least_unscreened_plasma_energy_over_polarisations_eV": 3.69, "polarisation_of_plasmon_and_onset": "across c", "lowest_plasmon_eV": 12.4, "interband_onset_eV": null, "reflectance_percent": {"450 nm": 35, "550 nm": 40, "633 nm": 44, "650 nm": 46}, "permittivity_at_633_nm": {"ε1": -0.59, "ε2": 9.8}, "dip_in_reflectance": {"wavelength_nm": 400, "reflectance_percent": 30}, "interband_ε2": {"0.5 eV": 28, "0.75 eV": 21, "1 eV": 24, "1.25 eV": 22, "1.5 eV": 12, "2 eV": 9.5, "3 eV": 5.9, "5 eV": 7.0}, "plasmonic_quality_−ε1/ε2_at_633_nm": 0.06, "colour_CIELAB": {"L*": 70, "a*": 0, "b*": 7, "C*": 7}, "sunlight_absorbed_by_an_opaque_piece_percent": 48, "daylight_through_a_10_nm_film_percent": 42, "width_of_hyperbolic_range_eV": 0.0, "absorption_of_a_small_sphere_in_water_um2_per_um3": {"400 to 700 nm": 25, "700 to 1350 nm": 8.8}, "mean_interband_ε2_from_800_to_2500_nm": 21}, "structure": {"cell": {"a": 4.554, "c": 11.616}, "sites": [["Ba", "2a", 0, 0, 0], ["Ni", "2c", 0, 0.5, 0.25], ["Rh", "2d", 0, 0.5, 0.75], ["Sb", "4e", 0, 0, 0.3531]], "relaxed_in": "r²SCAN", "starting_structure": "a calculated one from the Alexandria database"}, "ground_state": {"method": "r²SCAN", "program": "dft", "energy_above_hull_meV_per_atom": 64, "magnetic_order": "none"}, "notes_on_the_results": {"notes": ["The free electrons' plasma energy is 4.08 eV (4.3 across c and 3.7 along c). The plasmon is given for light polarised across c, where the crystal conducts best. That polarisation's ε₁ first rises through zero at 1.95 eV, but with an ε₂ of 12 that is too damped to count as a plasmon. The lowest zero that is sharp, or has little loss, is the plasmon at 12.40 eV.", "Up to 8 eV, the mean ε₂ of the transitions between bands has a local peak of 8.1 at 3.8 eV. For light polarised across c, the ε₂ of the transitions between bands is already over 1 at 0.3 eV, the lowest energy that is looked at, so no onset is given. A clear window, in which it stays under 1 just above the plasmon, is looked for only where the plasmon lies under 5 eV.", "At 633 nm, depending on the polarisation, it reflects 45% across c and 41% along c, a contrast of 4 points.", "The absorption of a small sphere of it in water has no strong, clear peak between 0.5 and 5 eV, but rises to 55 μm² per μm³ by 5 eV. The sphere's plasmon needs ε₁ near −3.5 and a small ε₂.", "From 2.29 eV to 2.90 eV, ε₁ is negative for one polarisation and positive for another, and that is the widest of several such stretches. But to count as hyperbolic it has to be larger in size than ε₂ in both, and no such range is 0.05 eV wide. Within that stretch it comes nearest at 2.64 eV, where ε is −1.7 + 9.0i across c and 3.0 + 4.1i along c."]}, "run_times": {"this_property": ["r²SCAN single point with independent-particle optics (5 atoms, 512 k-points, 89 bands, k·p interpolation between the k-points): 62 s on 4 vCPUs (AMD EPYC)."]}}